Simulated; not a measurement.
{"formula": "CaPt3Ge2", "space_group": "P6/mmm", "property": "band gap", "method": {"name": "HSE06, without phonons or spin–orbit coupling", "program": "dft", "known_error": "In our tests HSE06 closed several narrow gaps, of up to 0.3 eV, and an optical one of 0.75 eV. A zero can also be false where the real crystal has a lower symmetry."}, "caution": "The crystal's structure or ground state is in some doubt; see the notes after the results.", "values": {"band_gap_eV": 0.0, "band_gap_with_spin_orbit_eV": null}, "structure": {"cell": {"a": 5.658, "c": 3.909}, "sites": [["Ca", "1a", 0, 0, 0], ["Pt", "3g", 0.5, 0, 0.5], ["Ge", "2c", "1/3", "2/3", 0]], "relaxed_in": "r²SCAN", "starting_structure": "a calculated one from the Alexandria database"}, "ground_state": {"method": "r²SCAN", "program": "dft", "energy_above_hull_meV_per_atom": 105, "band_gap_eV": 0.0, "band_gap_with_spin_orbit_eV": 0.0, "magnetic_order": "none"}, "notes_on_the_results": {"notes": ["HSE06 with spin–orbit coupling wasn't run, since so plain a metal would have no gap with it either.", "The remaining notes are on the crystal's structure and ground state.", "The crystal lies 105 meV per atom above another structure of this formula, one from Alexandria in space group C2/m."]}, "run_times": {"this_property": ["HSE06 single point with band energies (6 atoms, 175 k-points, bands at 6 k-points): 34 s on 16 vCPUs (Intel Xeon)."]}}